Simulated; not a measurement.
{"formula": "SrHfTaIr2", "space_group": "I-4m2", "property": "Bader charges", "method": {"name": "r²SCAN, with Bader's analysis of the density", "program": "our DFT code", "known_error": "In our tests on over 100 crystals, our DFT code's and VASP's mean charges of an element differed by 0.01 e in the median, and by about 0.3 e at most, in perchlorates, where our DFT code's match a calculation with all the electrons."}, "notes": ["A Bader charge is not an oxidation state: in a salt it's usually smaller, and in an alloy it also counts how the atoms share the space.", "Our own script averages the atoms' charges, and gives any maximum of the density on a bond between two like atoms of a non-metal or metalloid to those atoms.", "Electrons between the atoms, as in an electride, count as an atom's unless the density has a maximum there.", "The values leave out spin–orbit coupling."], "values": {"mean_charges_e": {"Sr": 1.36, "Hf": 1.54, "Ta": 1.14, "Ir": -2.02}, "mean_basin_volumes_Å3": {"Sr": 18.1, "Hf": 14.9, "Ta": 17.3, "Ir": 29.5}}, "structure": {"cell": {"a": 4.499, "c": 10.806}, "sites": [["Sr", "2a", 0, 0, 0], ["Hf", "2c", 0, 0.5, 0.25], ["Ta", "2d", 0, 0.5, 0.75], ["Ir", "4e", 0, 0, 0.3771]], "relaxed_in": "r²SCAN", "starting_structure": "a calculated one from the Alexandria database"}, "ground_state": {"method": "r²SCAN", "program": "our DFT code", "energy_above_hull_meV_per_atom": 24, "magnetic_order": "none"}, "run_times": {"this_property": ["Our DFT code, r²SCAN single point with Bader charges (5 atoms, 864 k-points): 27 s on 4 vCPUs (AMD EPYC)."]}}